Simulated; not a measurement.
{"film": "amorphous In–Ga–Zn oxide (In:Ga:Zn = 1:3:2)", "defect": "none", "method": "Plane-wave PAW DFT in VASP 6.6.1, with the potentials In_d, Ga_d_GW, Zn, O and H, at 450 eV, in a periodic amorphous cell of about 72 metal atoms, made self-consistent at the one k-point (¼, ¼, ¼). Each run begins with a rough one in PBEsol, which in a charged cell gives a BRMIX warning, as it starts from neutral atoms. Every run is a single point at a structure that r²SCAN relaxed in our DFT code, in a cell that a learned potential had quenched. r²SCAN and LAK are meta-GGAs, and HSE06 is a screened hybrid. A shift is a core electron's binding energy, as XPS sees it, less its element's mean in the perfect cell. An initial-state shift has no hole, and is that of the depth of r²SCAN's 1s level, for the metals too. A shift with the hole comes from the cost in total energy of taking an electron from one atom's O 1s, In 3d, Ga 2p or Zn 2p shell and out of the cell, while the valence electrons relax, without spin, and the atoms and the other core electrons are held. That cost less the 1s level's depth is set against its mean over eight O, or two atoms of that metal, drawn at random from the perfect cell, and the difference is added to the initial-state shift. So a cell's drawn atoms of one element have the same mean shift in every method, and the methods' agreement on the metals is partly by construction. The crystals were relaxed in r²SCAN in VASP, and then run likewise. In, Ga and Zn count as bonded to O within 2.65, 2.35 and 2.5 Å, and to H within 2.45, 2.2 and 2.25, and H to O within 1.3.", "film's_making": "The film is modelled by 8 cubic, periodic and stoichiometric cells of 168 atoms, with no surface and no hydrogen of their own. A learned potential cooled each from a melt, at 10 K/ps from 1,900 to 700 K, at no pressure. r²SCAN relaxed the cells to zero pressure, though a cube keeps a shear stress of about 1 GPa, and aged them: it put a vacancy (neutral, and +2) or a proton at each O, or a hydride beside each metal atom, relaxed, undid that and relaxed again, and kept any form that was over 0.04 eV lower with no O–O or metal–metal bond. A wider search can still find lower ones. A sputtered or ALD film isn't made so, and its structure may differ.", "known_errors": "An initial-state shift can have the wrong sign beside a defect: in our first 450 or so defects, r²SCAN's hole added 0.4 to 1.0 eV at a hydroxyl, and took 0.3 to 1.0 eV from a metal with trapped electrons, 0.2 ± 0.1 from a hydride's metal and 0.1 ± 0.2 from an O beside a vacancy. Beside a charged defect that was alone, with no free carriers, the shifts would be roughly 0.2 eV higher for each positive charge and lower for each negative one, which can be 100% of them, and that isn't added. The few drawn atoms leave the zero of the shifts with a hole unsure by about 0.04 eV, or 8% of a shift of 0.5 eV. In five defects' cells, a cutoff of 600 eV or four k-points moved r²SCAN's shifts by at most 0.01 eV, or 2% of their mean size. Between gases, such shifts were within about 5% of those of PySCF with all electrons, though each metal had only two or three gases. No larger cell was tried, and no second code has repeated a film.", "lab_check": "Against hydroxyls' measured O 1s shifts in eight crystalline hydroxides and oxyhydroxides, r²SCAN's were 14% (0.16 eV) off on average, mostly too small, which passes our bar of 25%. LAK's and HSE06's were 12% off. In amorphous InGaZnO₄, ZnGa₂O₄ and ZnAl₂O₄, seven separations of O 1s from a metal's line, less the same in that metal's own oxide, were 92% (0.23 eV) off in r²SCAN, which misses that bar, though the sources themselves scatter by 0.1 to 0.3 eV. The shifts of metal–metal bonds in GaSe and InSe had the right sign and were 33% too small, but are too few for a test. No shift at a vacancy or a hydride was checked.", "series": "XPS shifts: perfect cells of amorphous In–Ga–Zn oxide (In:Ga:Zn = 1:3:2)", "cell": {"name": "cell 7", "atoms": "In12 Ga36 Zn24 O96", "side_Å": 12.93, "film's_density_g/cm³": 5.48}, "atoms": [{"line": "In 3d of atom 4", "neighbours": "O at 2.08, 2.13, 2.13, 2.14 and 2.16 Å; nearest metal Ga at 2.97 Å", "initial-state_shift_in_r²SCAN_eV": 0.15, "shift_with_the_hole_eV": {"r²SCAN": 0.14, "LAK": 0.15, "HSE06": 0.17}}, {"line": "In 3d of atom 9", "neighbours": "O at 2.08, 2.11, 2.11, 2.15 and 2.20 Å; nearest metal In at 3.21 Å", "initial-state_shift_in_r²SCAN_eV": -0.45, "shift_with_the_hole_eV": {"r²SCAN": -0.44, "LAK": -0.45, "HSE06": -0.46}}, {"line": "Ga 2p of atom 22", "neighbours": "O at 1.84, 1.85, 1.85 and 1.87 Å; nearest metal Ga at 2.96 Å", "initial-state_shift_in_r²SCAN_eV": 0.12, "shift_with_the_hole_eV": {"r²SCAN": 0.1, "LAK": 0.14, "HSE06": 0.1}}, {"line": "Ga 2p of atom 29", "neighbours": "O at 1.81, 1.84, 1.84 and 1.88 Å; nearest metal Zn at 3.08 Å", "initial-state_shift_in_r²SCAN_eV": 0.07, "shift_with_the_hole_eV": {"r²SCAN": 0.08, "LAK": 0.05, "HSE06": 0.09}}, {"line": "Zn 2p of atom 64", "neighbours": "O at 1.93, 1.97, 1.98 and 2.00 Å; nearest metal Ga at 2.68 Å", "initial-state_shift_in_r²SCAN_eV": -0.3, "shift_with_the_hole_eV": {"r²SCAN": -0.26, "LAK": -0.27, "HSE06": -0.26}}, {"line": "Zn 2p of atom 70", "neighbours": "O at 1.96, 1.97, 1.98 and 2.04 Å; nearest metal Zn at 3.08 Å", "initial-state_shift_in_r²SCAN_eV": 0.03, "shift_with_the_hole_eV": {"r²SCAN": -0.01, "LAK": 0.0, "HSE06": -0.01}}, {"line": "O 1s of atom 72", "neighbours_(and_how_many_O_each_metal_has)": "Ga at 1.83 Å (4 O), Ga at 1.85 Å (4 O), Zn at 1.96 Å (4 O)", "initial-state_shift_in_r²SCAN_eV": 0.45, "shift_with_the_hole_eV": {"r²SCAN": 0.58, "LAK": 0.6, "HSE06": 0.6}}, {"line": "O 1s of atom 98", "neighbours_(and_how_many_O_each_metal_has)": "Ga at 1.86 Å (4 O), Ga at 1.92 Å (5 O), In at 2.13 Å (5 O)", "initial-state_shift_in_r²SCAN_eV": 0.1, "shift_with_the_hole_eV": {"r²SCAN": 0.1, "LAK": 0.14, "HSE06": 0.11}}, {"line": "O 1s of atom 100", "neighbours_(and_how_many_O_each_metal_has)": "Ga at 1.82 Å (4 O), Ga at 1.87 Å (4 O), In at 2.15 Å (5 O)", "initial-state_shift_in_r²SCAN_eV": 0.04, "shift_with_the_hole_eV": {"r²SCAN": 0.13, "LAK": 0.13, "HSE06": 0.14}}, {"line": "O 1s of atom 102", "neighbours_(and_how_many_O_each_metal_has)": "Zn at 1.93 Å (4 O), Zn at 1.98 Å (4 O), Zn at 1.99 Å (4 O), Zn at 2.00 Å (4 O)", "initial-state_shift_in_r²SCAN_eV": -0.27, "shift_with_the_hole_eV": {"r²SCAN": -0.43, "LAK": -0.5, "HSE06": -0.5}}, {"line": "O 1s of atom 107", "neighbours_(and_how_many_O_each_metal_has)": "Ga at 1.85 Å (4 O), Ga at 1.87 Å (4 O), In at 2.13 Å (5 O)", "initial-state_shift_in_r²SCAN_eV": 0.32, "shift_with_the_hole_eV": {"r²SCAN": 0.35, "LAK": 0.36, "HSE06": 0.38}}, {"line": "O 1s of atom 119", "neighbours_(and_how_many_O_each_metal_has)": "Ga at 1.93 Å (5 O), Ga at 1.94 Å (5 O), Zn at 2.04 Å (5 O), In at 2.16 Å (5 O)", "initial-state_shift_in_r²SCAN_eV": 0.29, "shift_with_the_hole_eV": {"r²SCAN": 0.22, "LAK": 0.21, "HSE06": 0.23}}, {"line": "O 1s of atom 152", "neighbours_(and_how_many_O_each_metal_has)": "Ga at 1.88 Å (5 O), Ga at 2.01 Å (5 O), Ga at 2.03 Å (5 O), Zn at 2.18 Å (5 O)", "initial-state_shift_in_r²SCAN_eV": -0.05, "shift_with_the_hole_eV": {"r²SCAN": -0.12, "LAK": -0.14, "HSE06": -0.13}}, {"line": "O 1s of atom 164", "neighbours_(and_how_many_O_each_metal_has)": "Ga at 1.84 Å (4 O), Ga at 1.88 Å (5 O), In at 2.17 Å (5 O)", "initial-state_shift_in_r²SCAN_eV": 0.26, "shift_with_the_hole_eV": {"r²SCAN": 0.29, "LAK": 0.33, "HSE06": 0.3}}], "initial-state_shifts_of_all_its_atoms_in_r²SCAN_eV": {"In": {"atoms": 12, "standard_deviation": 0.33, "least": -0.49, "most": 0.54, "mean_by_neighbours,_where_three_or_more_have_them": {"the 7 with 5 O": -0.01, "the 3 with 6 O": -0.01}}, "Ga": {"atoms": 36, "standard_deviation": 0.2, "least": -0.39, "most": 0.46, "mean_by_neighbours,_where_three_or_more_have_them": {"the 28 with 4 O": 0.01, "the 8 with 5 O": -0.02}}, "Zn": {"atoms": 24, "standard_deviation": 0.3, "least": -0.74, "most": 0.43, "mean_by_neighbours,_where_three_or_more_have_them": {"the 21 with 4 O": 0.01, "the 3 with 5 O": -0.09}}, "O": {"atoms": 96, "standard_deviation": 0.35, "least": -0.82, "most": 0.91, "mean_by_neighbours,_where_three_or_more_have_them": {"the 23 with Ga2Zn": 0.0, "the 8 with Ga3": 0.25, "the 5 with GaZn2": -0.2, "the 4 with In2Ga": -0.37, "the 14 with InGa2": 0.16, "the 5 with InGa2Zn": 0.49, "the 12 with InGaZn": -0.33, "the 8 with InGaZn2": 0.26}}}, "mean_binding_energy_of_O_1s_less_a_metal_line's,_less_the_same_in_its_crystalline_oxide_eV": {"In 3d, against In₂O₃": {"r²SCAN": 0.24, "LAK": 0.27, "HSE06": 0.21}, "Ga 2p, against β-Ga₂O₃": {"r²SCAN": -0.15, "LAK": -0.11, "HSE06": -0.15}, "Zn 2p, against ZnO": {"r²SCAN": -0.17, "LAK": -0.11, "HSE06": -0.13}}, "mean_seconds_for_one_hole_on_16_vCPUs,_with_the_last_two_starting_from_r²SCAN's_orbitals": {"the start in PBEsol": 268, "r²SCAN": 433, "LAK": 405, "HSE06": 2671}, "run_times": ["r²SCAN ground state, with core levels and field gradients, in VASP (168 atoms): 778 s on 16 vCPUs (Intel Xeon).", "single points with a core hole in r²SCAN, then LAK, then HSE06, in VASP, 14 runs (168 atoms): 2,843 to 4,775 s each on 16 vCPUs (AMD EPYC, Intel Xeon).", "LAK ground state, with core levels and field gradients, in VASP (168 atoms): 734 s on 16 vCPUs (AMD EPYC).", "HSE06 ground state, with core levels and field gradients, in VASP (168 atoms): 3,098 s on 16 vCPUs (Intel Xeon)."]}